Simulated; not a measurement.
{"formula": "CaMgPt2Ge2", "space_group": "P-3m1", "property": "Bader charges", "method": {"name": "r²SCAN, with Bader's analysis of the density", "program": "our DFT code", "known_error": "In our tests on over 100 crystals, our DFT code's and VASP's mean charges of an element differed by 0.01 e in the median, and by about 0.3 e at most, in perchlorates, where our DFT code's match a calculation with all the electrons."}, "notes": ["A Bader charge is not an oxidation state: in a salt it's usually smaller, and in an alloy it also counts how the atoms share the space.", "Our own script averages the atoms' charges, and gives any maximum of the density on a bond between two like atoms of a non-metal or metalloid to those atoms.", "Electrons between the atoms, as in an electride, count as an atom's unless the density has a maximum there.", "The values leave out spin–orbit coupling."], "values": {"mean_charges_e": {"Ca": 1.46, "Mg": 1.65, "Pt": -1.51, "Ge": -0.05}, "mean_basin_volumes_Å3": {"Ca": 13.9, "Mg": 5.4, "Pt": 27.5, "Ge": 19.3}}, "structure": {"cell": {"a": 4.312, "c": 7.014}, "sites": [["Ca", "1a", 0, 0, 0], ["Mg", "1b", 0, 0, 0.5], ["Pt", "2d", "1/3", "2/3", 0.306], ["Ge", "2d", "1/3", "2/3", 0.7097]], "relaxed_in": "r²SCAN", "starting_structure": "a calculated one from the Alexandria database"}, "ground_state": {"method": "r²SCAN", "program": "our DFT code", "energy_above_hull_meV_per_atom": 0, "magnetic_order": "none"}, "run_times": {"this_property": ["Our DFT code, r²SCAN single point with Bader charges (6 atoms, 972 k-points): 18 s on 4 vCPUs (AMD EPYC)."]}}